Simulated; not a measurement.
{"formula": "La2PH3", "space_group": "P-3m1", "property": "electric field gradients and quadrupole couplings", "method": {"name": "r²SCAN", "program": "dft", "known_error": "In our tests on 74 crystals, 83 quadrupole couplings of various elements lay typically 10% from the measured ones, and within 25% four times in five, though small ones can be far off."}, "notes": ["The gradients are for atoms at rest. Vzz is the tensor's principal value of largest size. A coupling is the size of eQVzz/h, for the isotope's tabulated quadrupole moment Q (Stone, IAEA, INDC(NDS)-0833, 2021). A site's number counts its element's sites in the structure's order.", "Our tests had no ²H.", "The remaining notes are on the crystal's structure and ground state.", "The gap in r²SCAN is typically 20 to 30% too narrow, by our tests."], "values": {"sites": {"La": {"Vzz_1e21_V_per_m2": -0.23, "asymmetry": 0.0, "Vzz_axis": "along c (towards a neighbouring H)", "isotope": "139La", "quadrupole_coupling_size_MHz": 1.12, "highest_NQR_line_MHz": 0.241}, "P": {"Vzz_1e21_V_per_m2": -0.47, "asymmetry": 0.0}, "H1": {"Vzz_1e21_V_per_m2": -0.027, "asymmetry": 0.0, "isotope": "2H", "quadrupole_coupling_size_MHz": 0.0019, "highest_NQR_line_MHz": 0.0014}, "H2": {"Vzz_1e21_V_per_m2": -0.047, "asymmetry": 0.0, "isotope": "2H", "quadrupole_coupling_size_MHz": 0.0032, "highest_NQR_line_MHz": 0.0024}}}, "structure": {"cell": {"a": 4.114, "c": 6.699}, "sites": [["La", "2d", "1/3", "2/3", 0.2713], ["P", "1a", 0, 0, 0], ["H", "1b", 0, 0, 0.5], ["H", "2d", "1/3", "2/3", 0.6382]], "relaxed_in": "r²SCAN", "starting_structure": "a guess, made by putting other elements into another crystal's structure, and relaxing or resizing it with learned potentials"}, "ground_state": {"method": "r²SCAN", "program": "dft", "energy_above_hull_meV_per_atom": 0, "magnetic_order": "none"}, "run_times": {"this_property": ["r²SCAN single point with electric field gradients (6 atoms, 450 k-points): 6 s on 4 vCPUs (Intel Xeon)."]}}